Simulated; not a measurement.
{"formula": "MnAu5Zn", "space_group": "P4/mmm", "property": "magnetocrystalline anisotropy and orbital moments", "method": {"name": "r²SCAN with spin–orbit coupling, in the projected form, by second variation, summed by tetrahedra", "program": "dft", "known_error": "On 20 ferromagnetic metals in our tests, given their measured structures and orders, it had the measured easy direction for 16 and the anisotropy constant within a factor of two for 10, but another order can reverse its sign. r²SCAN has no unique form for spins that can tilt. On 60 random magnets with small cells, in the DFT code but with smearing, older PAW data and coarser k-meshes, the spin–orbit part in its multicollinear form, which we trust less, differed from the projected form's by a median of 21%, and had the other sign for 6. In the projected form, second variation came within 10% of self-consistent runs for 56 of the 58 of those that had both."}, "notes": ["In the calculated order, spins are opposed in half of the Mn–Mn pairs at 4.17 Å and in all at 5.90 Å. The real crystal's pattern can be another.", "With so heavy an element, second variation can be a third off a self-consistent result.", "The anisotropy is for 0 K, and includes the dipolar energy. We haven't tested the orbital moments against measurements.", "An element's sites are numbered as they come in the structure.", "The remaining notes are on the crystal's structure and ground state.", "r²SCAN can give a metal moments that are too large, or that the real one lacks, and can choose the wrong order."], "caution": "The crystal's structure or ground state is in some doubt; see the notes after the results.", "values": {"anisotropy_constant_MJ_per_m3": 0.35, "anisotropy_energy_meV_per_magnetic_atom": 0.27, "easy_axis": "a", "hard_axis": "b", "direction_is_clear_of_the_k_point_error": true, "orbital_moments_μB": {"spins along a": {"Au2": 0.01}, "spins along c": {"Au2": 0.011}}}, "structure": {"cell": {"a": 4.172, "c": 7.065}, "sites": [["Mn", "1a", 0, 0, 0], ["Au", "1c", 0.5, 0.5, 0], ["Au", "4i", 0, 0.5, 0.2791], ["Zn", "1d", 0.5, 0.5, 0.5]], "relaxed_in": "r²SCAN", "starting_structure": "a calculated one from the Alexandria database"}, "ground_state": {"method": "r²SCAN", "program": "dft", "energy_above_hull_meV_per_atom": 48, "magnetic_order": "antiferromagnetic"}, "notes_on_the_results": {"notes": ["Spin–orbit coupling is added to the collinear state by second variation. In r²SCAN the spin moments within atomic spheres are Mn ±4.41; Au2 ±0.04 and 0.00 μB.", "The easiest direction is a. Spins along c cost 0.265 meV per magnetic atom more, and along b, the hardest, 0.476. The barrier between the first two is K = 0.345 MJ/m³, to within about 0.020 from the k-points and how they are summed. The order has less symmetry than the crystal, and this is for the domain whose spins are reversed by the shortest step along b and kept by that along a.", "In meV per magnetic atom, the energy along c less that along a is made of +0.238 from spin–orbit coupling in second variation with smearing, −0.004 from removing the smearing and +0.031 from the dipolar fields between the atoms (without a sample's shape). Half the change in each element's spin–orbit energy is Mn +0.068, Au +0.179, Zn −0.001. That splits what two elements cause together equally between them, and would add up to the first part if second order were exact.", "Orbital moments are means over a site's atoms, projected on orthogonalised (Löwdin) atomic orbitals, in second variation, and positive where parallel to the atom's spin.", "The dipolar part is summed over the spin density of the run without spin–orbit coupling. It leaves out each atom's field on itself, taking an atom to be all the points that lie nearest to it.", "In its projected form, r²SCAN sees the spin density only along the direction that is being tested, so a tilt of the spins away from that direction has no exchange field.", "The finest k-mesh has 4,050 points. The directions' energies are summed on it by tetrahedra, which have no smearing but converge more slowly with the k-mesh. The density, the spin and orbital moments and the elements' shares have a Gaussian smearing of 0.1 eV. The PAW data and the cutoff, of 528 eV, are the defaults of the DFT code.", "The remaining notes are on the crystal's structure and ground state.", "In its magnetic order, a distortion strains the crystal by up to 0.3%, which is averaged out in the structure that is given."]}, "run_times": {"this_property": ["r²SCAN single point (14 atoms, 150 k-points, spin-polarised): 44 s on 8 vCPUs (Intel Xeon).", "NumPy and SciPy, dipolar sum over the spin density: 10 s on 8 vCPUs (Intel Xeon).", "r²SCAN single point with force-theorem magnetic anisotropy, continued from the converged state, 2 runs (14 atoms, 150 k-points, spin-polarised): 8.2 min (1,200-point k-mesh for the non-self-consistent bands) and 18 min (4,050-point k-mesh for the non-self-consistent bands) on 8 vCPUs (Intel Xeon).", "Together these used 3.7 vCPU-hours."]}}